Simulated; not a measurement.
{"formula": "Pd9Cu2Bi", "space_group": "P4/mmm", "property": "relaxed structure and formation energy", "method": {"name": "r²SCAN", "program": "our DFT code", "known_error": "On alloys and other crystals with few anions or none in our tests, it missed measured formation enthalpies by 0.05 eV per atom and volumes by 1.5% on average. Its competing phases and elements may have used any of our builds. Put on one zero, their energies agreed within 0.13 meV per atom in nine of ten, but about one magnetic run in fifty ended in another state."}, "notes": ["A learned potential took the relaxation's first steps, and DFT finished it. No distortion of lower symmetry was looked for, except any that an order of spins or orbitals brings, so the crystal may be unstable against one.", "The values with spin–orbit coupling rest on a further run, with no atom moved. All the others leave it out. In our tests on six compounds, our DFT code and VASP differed by 0.01 eV per atom on average in the coupling's effect on the formation energy.", "The hull is built from a list of measured and predicted phases of these elements, in the same method. Most of those were relaxed by a learned potential and then loosely by DFT, which in a few left the potential's cell as it was.", "In our tests the cohesive energies of 22 transition metals missed by 0.4 eV per atom on average, and a compound carries its elements' errors in proportion.", "Without spin–orbit coupling, which lowers free atoms of Tl, Pb, Bi and Po, the cohesive energy is too high.", "The states at the Fermi level are averaged over about 0.1 eV.", "A label such as Pd1 counts that element's sites, in the structure's order.", "The formation energy is relative to fcc Pd (ferromagnetic in r²SCAN, unlike the real metal; the moments lower that metal by about 10 meV per Pd atom), fcc Cu and rhombohedral Bi.", "Our list of phases has no other structure of this formula, so none was compared."], "values": {"formation_energy_eV_per_atom": -0.109, "energy_above_hull_meV_per_atom": 33, "cohesive_energy_eV_per_atom": 4.02, "band_gap_eV": 0.0, "states_at_fermi_level_per_eV_per_atom": 0.85, "unenhanced_sommerfeld_coefficient_mJ_per_K2_per_mol_of_atoms": 2.0, "density_g_per_cm3": 11.8, "volume_Å3_per_atom": 15.17, "magnetic_order": "none", "formation_energy_with_spin_orbit_eV_per_atom": -0.089, "band_gap_with_spin_orbit_eV": 0.0, "states_at_fermi_level_with_spin_orbit_per_eV_per_atom": 0.83, "dimensions_of_bonding": 3, "is_polar": false, "nearest_neighbours_Å": {"Pd–Cu": 2.67, "Pd–Pd": 2.69, "Pd–Bi": 2.83}, "neighbours": {"Pd1": "4 Bi at 2.83 Å and 8 Pd at 2.88 Å [cuboctahedron]", "Pd2": "4 Cu at 2.67 Å and 8 Pd (4 at 2.69 and 4 at 2.83 Å) [cuboctahedron]", "Pd3": "8 Pd (4 at 2.69 and 4 at 2.70 Å) and 4 Cu at 2.83 Å [cuboctahedron]", "Pd4": "8 Pd (2 at 2.70, 4 at 2.83 and 2 at 2.88 Å), 2 Cu at 2.71 Å and 2 Bi at 2.88 Å [cuboctahedron]", "Cu": "12 Pd (4 at 2.67, 4 at 2.71 and 4 at 2.83 Å) [cuboctahedron]", "Bi": "12 Pd (4 at 2.83 and 8 at 2.88 Å) [cuboctahedron]"}, "shortest_distances_of_other_pairs_Å": {"Cu–Cu": 3.55, "Cu–Bi": 3.91}, "lowest_mixture_of_other_formulas": [{"formula": "Pd13Bi2", "space_group": "P-1", "share_of_atoms": 0.625, "formation_energy_eV_per_atom": -0.161, "structure_is_from": "our own calculations"}, {"formula": "PdCu", "space_group": "Pm-3m", "share_of_atoms": 0.333, "formation_energy_eV_per_atom": -0.124, "structure_is_from": "the Materials Project"}, {"formula": "Pd", "share_of_atoms": 0.042}], "energy_above_that_mixture_meV_per_atom": 33}, "structure": {"cell": {"a": 4.001, "c": 11.368}, "sites": [["Pd", "1a", 0, 0, 0], ["Pd", "2e", 0, 0.5, 0.5], ["Pd", "2g", 0, 0, 0.3419], ["Pd", "4i", 0, 0.5, 0.1826], ["Cu", "2h", 0.5, 0.5, 0.3439], ["Bi", "1c", 0.5, 0.5, 0]], "relaxed_in": "r²SCAN", "before_relaxation": {"source": "a calculated one from the Alexandria database", "space_group": "P4/mmm", "cell": {"a": 4.005, "c": 11.743}, "sites": [["Pd", "1a", 0, 0, 0], ["Pd", "2e", 0, 0.5, 0.5], ["Pd", "2g", 0, 0, 0.3413], ["Pd", "4i", 0, 0.5, 0.1821], ["Cu", "2h", 0.5, 0.5, 0.3432], ["Bi", "1c", 0.5, 0.5, 0]]}}, "notes_on_the_results": {"notes": ["No lower state came from starting with parallel or opposed spins. The first, coarse run had moments, which died in the relaxation."]}, "run_times": {"relaxation_and_ground_state": ["The learned potential PET-MAD, first guess at the structure, which DFT may not use (12 atoms): 14 s on 4 vCPUs (AMD EPYC).", "Our DFT code, r²SCAN single point, 14 runs (12 atoms): from 10 s (196 k-points, light settings) to 36 s (243 k-points, spin-polarised, light settings) on 4 vCPUs (AMD EPYC), summing to 5.4 min.", "Our DFT code, r²SCAN single point, 6 runs (spin-polarised, light settings): from 8 s (12 atoms, 243 k-points) to 29 s (24 atoms, 100 k-points) on 16 vCPUs (AMD EPYC), summing to 1.8 min.", "Our DFT code, r²SCAN relaxation, 3 runs (12 atoms): from 12 s (486 k-points, 4 steps) to 19 s (196 k-points, spin-polarised, 5 steps) on 16 vCPUs (AMD EPYC), summing to 48 s.", "Our DFT code, r²SCAN single point with band energies (12 atoms, 256 k-points, bands at 115 k-points): 13 s on 16 vCPUs (AMD EPYC).", "Our DFT code, r²SCAN single point with density of states (12 atoms, 147 k-points, 1,176-point k-mesh for the density of states): 11 s on 16 vCPUs (AMD EPYC).", "Our DFT code, r²SCAN+SOC single point with density of states (12 atoms, 147 k-points, 1,176-point k-mesh for the density of states): 43 s on 16 vCPUs (AMD EPYC).", "Together these used 82 vCPU-minutes."]}}